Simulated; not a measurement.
{"step": "CHCHCHC* → CCHCHC* + H*", "face": "Ir(100)", "about": "Part of a network of reactions for the thermal atomic layer deposition of Ir on itself. The slab was cut from the crystal at rev-vdW-DF2's lattice (a = 3.859 Å), and is 7.7 Å thick, with its lowest 60% of atoms held. In rev-vdW-DF2 its surface energy is 22% above that of the lowest face that was tried, (111). In rev-vdW-DF2's tests of this slab with Cl, CO and an adatom, a finer k-mesh than the energies' moved an energy of adsorption by up to 0.009 eV (0.5%), a wider cell (where the site was the same) by 0.02 eV (0.9%), and more held layers by 0.06 eV (3.3%), where the percentages are of those energies' mean size. This face is as it was cut. A real clean Ir(100) takes on a denser, nearly hexagonal top layer, which many adsorbates undo, and which wasn't calculated.", "method": "Plane-wave PAW DFT in our DFT code. rev-vdW-DF2 made the structures and vibrations, from starts that learned potentials proposed, and r²SCAN+rVV10, optB88-vdW and RPBE are single points on those structures. optB88-vdW is close kin to rev-vdW-DF2, so their agreement shows little, and RPBE has no dispersion, so it binds large fragments too weakly. A star marks what is adsorbed. Each fragment is alone in its cell on a clean face, where a film that grows is crowded and rough. Energies are electronic, with no zero-point energy unless they say so. The slab is Ir80, with its lowest 48 atoms held, in a cell of 1.19 nm² by 25 Å, with a dipole correction. Its k-mesh is 2×2 shifted for structures and 3×3 shifted for energies, which are extrapolated from a Gaussian smearing of 0.2 eV. Each energy had a search for lower electronic states. rev-vdW-DF2's also tested for a magnet, and the other methods have spin only where it found one. Wavenumbers are with the slab held still, so by the reduced mass the stretch of a bond to one of its atoms is too low, by up to about half where that atom is much the lighter. Reactants and products are each at their lowest found, and apart, from runs that aren't among those timed here. Atoms count as bonded within 1.22 times the sum of their covalent radii plus 0.1 Å, and hollows of different stacking aren't told apart.", "search": "The learned potential PET-MAD began 18 scans and 40 guesses with the bonds half made, and refined the lowest, which it also tried at 24 other places. Another learned potential climbed from 32 copies of the lowest tops. DFT tried 3 of the lowest paths, and a lower one may exist. Moves between sites and conformers are taken to be faster than the step. One calculator jumped between all these structures, which is the likely cause of any warning on its trajectory's energy.", "known_errors": ["Against 15 barriers of small molecules on Ru, Rh, Ir and NiAl, derived from measurements (three are those of functionals that match molecular beams, one of them RPBE), the mean absolute error was 0.41 eV (46% of the mean size) in rev-vdW-DF2, 0.50 (55%) in r²SCAN+rVV10, 0.35 (39%) in optB88-vdW and 0.16 (18%) in RPBE. On average rev-vdW-DF2 put the 7 from the gas 0.56 eV (77%) too low, the 5 splittings on the surface 0.29 eV (31%) too low and the 3 recombinations 0.28 eV (22%) too high. In rev-vdW-DF2, 29 differences between them of over 0.2 eV (0.87 on average) were 58% off, and 86% had the right sign. So rev-vdW-DF2 missed our pass mark (0.2 eV and 25%, with differences under 50% off and 85% right in sign). RPBE met it. Trends between faces are barely tested. No measured case had a halogen, a precursor or a large ligand, or was on Mo or a silicide.", "A random 162 steps were searched again on PET-MAD alone, about three times as hard and from another seed. In rev-vdW-DF2 its top was over 0.1 eV lower (about 14% of a typical barrier) in 24, and that much higher in 11. Only 10 of the lower ones were converged saddles that lead to the products, and those were at most 0.5 eV lower.", "As a test of the program alone, VASP made r²SCAN+rVV10 single points on the same structures for 1099 steps of smaller fragments without spin. Its barriers differed from our DFT code's by a mean 0.004 eV (0.6% of their mean size), and by at most 0.03."], "outcome": "The top is a saddle that was converged on DFT's forces, with a negative curvature along its mode. DFT relaxations from its two sides gave the structures before and after it. Those could stop at 0.05 eV/Å, so either may be a shelf and no true minimum.", "top_above_the_reactants_eV": {"rev-vdW-DF2": 0.56, "r²SCAN+rVV10": 0.51, "optB88-vdW": 0.61, "RPBE": 0.59, "range": "0.10 eV, 18% of their mean size (0.10 eV without RPBE)"}, "reaction_energy_eV": {"rev-vdW-DF2": -0.2, "r²SCAN+rVV10": -0.32, "optB88-vdW": -0.15, "RPBE": -0.16, "range": "0.17 eV, 82% of their mean size (0.17 eV without RPBE)", "signs": "agree"}, "rates": {"about": "By transition-state theory, at kT/h over the highest in free energy of the top and the two sides, with no tunnelling, diffusion or count of equivalent paths. Where two fragments meet, a constant is per site, and is to be multiplied by both coverages. The adsorbate's atoms vibrate harmonically on a rigid slab, with imaginary modes and those under 50 cm⁻¹ raised to that, which understates the entropy of what is loosely bound.", "°C": [200, 300, 400], "forward": {"rev-vdW-DF2_zero_point_change_to_the_top_eV": -0.13, "rev-vdW-DF2_prefactor_over_the_top_at_300_°C_per_s": "1.3e+13", "log10_rate_constant_per_s": {"rev-vdW-DF2": [8.5, 9.4, 10.0], "r²SCAN+rVV10": [9.0, 9.8, 10.4], "optB88-vdW": [8.0, 8.9, 9.6], "RPBE": [8.1, 9.1, 9.7], "range": [1.0, 0.9, 0.8], "range_without_RPBE": [1.0, 0.9, 0.8]}}, "backward": {"rev-vdW-DF2_zero_point_change_to_the_top_eV": -0.01, "rev-vdW-DF2_prefactor_over_the_top_at_300_°C_per_s": "6.8e+12", "log10_rate_constant_per_s": {"rev-vdW-DF2": [4.8, 6.3, 7.3], "r²SCAN+rVV10": [4.1, 5.6, 6.7], "optB88-vdW": [4.9, 6.3, 7.3], "RPBE": [4.9, 6.3, 7.3], "range": [0.8, 0.7, 0.6], "range_without_RPBE": [0.8, 0.7, 0.6]}}}, "in_rev-vdW-DF2": {"apart": {"CHCHCHC*": "C to 4 Ir; C to 1 Ir (×2); C to 2 Ir", "CCHCHC*": "C to 2 Ir; C to 1 Ir (×2); C to 4 Ir", "H*": "H to 2 Ir"}, "along_the_path": {"before": {"eV_against_the_top_on_the_structures_mesh": -0.53, "parting_C6–H7_Å": 1.1, "bonded": "C to 4 Ir; C to 1 Ir (×2); C to 2 Ir"}, "top": {"eV_against_the_top_on_the_structures_mesh": 0.0, "parting_C6–H7_Å": 1.42, "bonded": "C to 4 Ir; C to 1 Ir (×2); C to 2 Ir; H to 1 Ir"}, "after": {"eV_against_the_top_on_the_structures_mesh": -0.8, "parting_C6–H7_Å": 2.97, "bonded": "C to 4 Ir; C to 1 Ir (×2); C to 2 Ir; H to 2 Ir"}}, "at_the_top": {"bonds_to_the_slab_Å": {"C1–Ir(s)": [2.13, 2.15, 2.21, 2.24], "C2–Ir(s)": [2.19], "C4–Ir(s)": [2.31], "C6–Ir(s)": [1.97, 2.03], "H7–Ir(s)": [1.71]}, "own_bonds_Å": {"C1–C2": 1.46, "C2–H3": 1.09, "C2–C4": 1.44, "C4–H5": 1.09, "C4–C6": 1.44}, "bader_charge_e": -0.62, "bader_charges_e": {"C1": -0.42, "C2": -0.05, "H3": 0.09, "C4": -0.06, "H5": 0.09, "C6": -0.3, "H7": 0.03}, "work_function_eV": {"clean": 5.81, "with_it": 5.11}, "d_band_centre_of_the_bonded_atoms_when_clean_eV": -2.02, "largest_move_of_a_slab_atom_Å": 0.22, "wavenumbers_cm-1": "667i 208 238 273 351 418 432 467 519 605 749 827 875 1017 1093 1147 1282 1317 1810 3070 3087", "structure_Å": "C1 0.00 0.00 1.08; C2 0.72 0.72 2.12; H3 1.40 0.23 2.83; C4 0.53 2.15 2.13; H5 1.08 2.78 2.83; C6 -0.55 2.63 1.31; H7 -1.18 3.79 1.84; Ir(s) -1.37 1.32 0.09; Ir(s) -1.31 -1.34 0.06; Ir(s) 1.51 1.40 0.19; Ir(s) 1.39 -1.36 0.03; Ir(s) -1.30 4.15 0.18"}}, "run_times": ["a search for a fragment's poses with the learned potential PET-MAD (87 atoms): 625 s on 16 vCPUs (AMD EPYC).", "a search for a step's saddles with the learned potential PET-MAD (87 atoms): 898 s on 16 vCPUs (Intel Xeon).", "rev-vdW-DF2 search for a saddle and its ends in our DFT code, with the learned potential PET-MAD choosing the steps (87 atoms): 1,707 s on 16 vCPUs (Intel Xeon).", "rev-vdW-DF2 relaxation of a slab in our DFT code (80 atoms): 58 s on 16 vCPUs (Intel Xeon).", "rev-vdW-DF2 single point on a slab in our DFT code, with a search for lower electronic states, 3 runs (80 to 87 atoms): 29 to 1,104 s each on 16 vCPUs (AMD EPYC, Intel Xeon).", "r²SCAN+rVV10 single point on a slab in our DFT code, with a search for lower electronic states, 2 runs (80 to 87 atoms): 193 to 427 s each on 16 vCPUs (AMD EPYC, Intel Xeon).", "optB88-vdW single point on a slab in our DFT code, with a search for lower electronic states, 2 runs (80 to 87 atoms): 49 to 115 s each on 16 vCPUs (AMD EPYC, Intel Xeon).", "RPBE single point on a slab in our DFT code, with a search for lower electronic states, 2 runs (80 to 87 atoms): 52 to 56 s each on 16 vCPUs (AMD EPYC).", "searches for saddles and their ends with a learned potential, and not DFT (87 atoms): 12 s on one shared H100.", "rev-vdW-DF2 force constants of an adsorbate by finite differences in our DFT code, 2 runs (87 atoms): 757 to 1,191 s each on 16 vCPUs (Intel Xeon)."]}